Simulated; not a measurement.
{"formula": "Bi4NbO8Br", "space_group": "Pbcn", "property": "point defect", "of": {"defect": "Br vacancy"}, "method": {"name": "r²SCAN supercell at one k-point, searched from several starting structures in PBEsol, corrected for its size, and set against HSE06's band edges", "program": "VASP 6.6.1, with our DFT code for the band edges and the permittivity, and pydefect 0.10.1 for the correction", "known_error": "Seven anion vacancies' levels were 0.6 eV from measured ones on average; formation energies were 0.5 eV off for Schottky and Frenkel pairs, nearly all in halides, and a like calculation of neutral oxygen vacancies was 0.8 eV off."}, "notes": ["In such a compound of Bi and Nb, HSE06's gap may be too wide as well as too narrow, and the levels' depths err with it. The edges' error also passes into the formation energies of charged states, and of those with a shallow or localised carrier.", "The remaining notes are on the crystal's structure and ground state.", "With spin–orbit coupling a gap in r²SCAN is usually too narrow, so it needn't be nearer the real one than the gap without."], "caution": "Some of these results are doubtful; see the notes after them.", "values": {"host_band_gap_eV": 2.79, "stable_charges": [1, 0], "transition_levels": [{"charges": "+1/0", "above_valence_band_eV": 2.79, "below_conduction_band_eV": 0.0, "kind": "shallow donor"}], "formation_energy_with_fermi_level_at_valence_band_top_eV": {"+1": -1.71, "0": 1.08}, "formation_energy_with_fermi_level_in_mid_gap_eV": -0.31, "growth_for_these_energies": {"favours_the_defect": "most", "chemical_potentials_from_elements_at_0_K_eV": {"Br": -1.98}, "in_equilibrium_with": ["elemental Bi", "solid Bi₂O₃ from the Materials Project", "solid Bi₃NbO₇ (structure by analogy)"]}, "opposite_growth": {"chemical_potentials_from_elements_at_0_K_eV": {"Br": -1.08}, "in_equilibrium_with": ["Br₂ gas at 1000 K and 1 bar"], "adds_to_formation_energy_eV": 0.9}}, "structure": {"cell": {"a": 5.52, "b": 5.577, "c": 29.411}, "sites": [["Bi", "8d", 0.0095, 0.4906, 0.0725], ["Bi", "8d", 0.0224, 0.0599, 0.8405], ["Nb", "4c", 0, 0.5049, 0.25], ["O", "8d", 0.094, 0.4303, 0.8141], ["O", "8d", 0.2426, 0.2538, 0.6096], ["O", "8d", 0.2481, 0.2035, 0.7357], ["O", "8d", 0.2498, 0.2444, 0.8918], ["Br", "4a", 0, 0, 0]], "relaxed_in": "r²SCAN", "starting_structure": "a calculated one from the Materials Project"}, "ground_state": {"method": "r²SCAN", "program": "our DFT code", "energy_above_hull_meV_per_atom": 0, "magnetic_order": "none"}, "notes_on_the_results": {"notes": ["By its imaginary polar vibration the perfect crystal would distort at 0 K, and these numbers are for the undistorted form.", "Charges from +1 to −1 were calculated, in a supercell of 224 atoms whose images lie 11.2 Å apart. There, at one mean-value k-point, away from Γ, VASP relaxed five defect structures with PBEsol, and then, with r²SCAN, the best at each charge that the defect held. A relaxation stops, often at its first step in the second functional, once it is predicted to gain under 4 meV more in the first or 8 meV in the second, and that gain is counted. One that runs out of steps may have up to 50 meV left. The size correction (after Kumagai and Oba) uses a static permittivity taken as 29 to 42 by axis. In our DFT code's perturbation theory with r²SCAN a polar vibration is imaginary, at 43i cm⁻¹, so the crystal has no static permittivity of its own, and that vibration is taken as real and very soft.", "Aligned by the mean electrostatic potential, HSE06's valence-band top lies 0.51 eV below r²SCAN's, and its conduction-band bottom 0.14 eV above r²SCAN's, whose gap is 2.14 eV with the supercell's settings. These values leave out spin–orbit coupling, which narrows the ground state's gap by 0.24 eV. Unless it is said below, a deep level stays put while those edges move, so its depth changes by that edge's shift.", "The level (+1/0) is shallow: no deeper state of its electron was found by a search that began in PBEsol, and a hydrogen-like model with a calculated band mass of 0.36 free-electron masses binds it by under 0.01 eV.", "At a charge of +1, its 8 nearest Bi (at first 3.45 to 3.55 Å away) move about 0.05 Å outwards, its 8 nearest O (at first 3.73 to 3.78 Å away) move by under 0.05 Å on average, and its 4 nearest Br (at first 3.92 Å away) move about 0.05 Å inwards.", "With the Fermi level at the valence-band top, the formation energy is 4.28 eV at a charge of −1. By these runs that charge is never stable, and in a larger cell the defect may not keep it.", "Br₂ and O₂ are taken as no richer than at 1000 K and 1 bar, and all else is at 0 K. With the Fermi level less than 1.71 eV above the valence-band top its energy is below zero, so it would form until it had pushed the Fermi level back.", "The remaining notes are on the crystal's structure and ground state.", "The crystal's relaxation began in space group Pna2_1 with 56 atoms in the primitive cell, and ended within 0.03 Å of the higher symmetry of space group Pbcn.", "The ground state's band edges weren't searched for again with spin–orbit coupling, so its gap with that may be too wide.", "Without spin–orbit coupling, a wide gap in r²SCAN of an oxide of Bi is typically within about 10% of the measured edge of absorption."]}, "run_times": {"this_property": ["Our DFT code, r²SCAN single point, 2 runs (56 atoms): 14 s (18 k-points) and 39 s (48 k-points) on 16 vCPUs (AMD EPYC).", "Our DFT code, HSE06 single point with band energies (56 atoms, 12 k-points, bands at 2 k-points): 5.7 min on 32 vCPUs (AMD EPYC).", "Our DFT code, r²SCAN single point with band energies (56 atoms, 30 k-points, bands at 4 k-points): 25 s on 16 vCPUs (AMD EPYC).", "Our DFT code, r²SCAN DFPT Γ-point phonons, permittivity and Born charges with their ground state (56 atoms, 25 k-points, further k-points of its own for the field's response): 8.0 min on 16 vCPUs (AMD EPYC).", "pydefect, finite-size charge corrections, 5 runs: 3 to 5 s each on 4 vCPUs (AMD EPYC), summing to 21 s.", "Its runs, timed or not, include those on the perfect crystal, and any on an element, but not those behind its hull of competing phases."]}}